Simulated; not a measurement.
{"formula": "AgCoRhF6", "space_group": "P312", "property": "piezoelectric response", "method": {"name": "r²SCAN+U (U = 2.3 eV on Co), from the Berry phases and stresses of strained cells, the Born charges and the vibrations at Γ, at 0 K, with those charges from Berry phases, and with the electronic permittivity in HSE06, in its magnetic order", "program": "dft", "known_error": "In our tests of r²SCAN on three crystals like wurtzite, d₃₃ was 2 to 20% from the measured one, and a soft crystal's coefficients, or those whose electrons' and atoms' parts largely cancel, can be much further off; none of those tests was on a magnet."}, "notes": ["Perturbation theory here doesn't take r²SCAN with spin, so the electronic permittivity, on which k² and g rest in part, is HSE06's. In our tests HSE06's electronic permittivity was 5% below the measured one in MnO, and 7 to 25% below PBEsol+U's in four oxides.", "The coefficients are the independent ones of one domain, in Voigt's notation, with x along a and y in the plane of a and b. e is for a held strain, and d for a free crystal. Both change sign in the inverted crystal.", "The remaining notes are on the crystal's structure and ground state.", "In our tests on five chlorides and bromides, the gap in r²SCAN with a U was up to 1.5 eV too narrow. We have tested no fluoride, whose gap may be several eV too narrow.", "r²SCAN+U can choose the wrong magnetic order, or give one to a crystal that really has none."], "caution": "Some of these results are doubtful; see the notes after them.", "values": {"largest_longitudinal_e_C_per_m2": 0.06, "largest_longitudinal_d_pC_per_N": 2.0, "largest_shear_d_pC_per_N": 4.6, "size_of_hydrostatic_d_pC_per_N": 0.0, "largest_longitudinal_g_mV_m_per_N": 40.5, "largest_thickness_coupling_k2_percent": 0.1, "largest_shear_thickness_coupling_k2_percent": 0.6, "largest_clamped_film_e31f_C_per_m2": 0.12, "largest_harvesting_figure_GPa": 0.32, "e_C_per_m2": {"e14": 0.04, "e22": 0.06}, "d_pC_per_N": {"d14": 3.4, "d22": 2.0}, "elastic_constants_GPa": {"C11": 103, "C12": 62.6, "C13": 46.3, "C33": 50.8, "C44": 17.2, "C15": -4.5}}, "structure": {"cell": {"a": 5.348, "c": 5.122}, "sites": [["Ag", "1a", 0, 0, 0], ["Co", "1d", "1/3", "2/3", 0.5], ["Rh", "1f", "2/3", "1/3", 0.5], ["F", "6l", 0.3605, 0.0088, 0.7062]], "relaxed_in": "r²SCAN+U (U = 2.3 eV on Co)", "starting_structure": "a calculated one from the Alexandria database"}, "ground_state": {"method": "r²SCAN+U", "program": "dft", "energy_above_hull_meV_per_atom": 24, "magnetic_order": "ferromagnetic", "kind_of_order_is_decided_in_this_method": false}, "notes_on_the_results": {"notes": ["The longitudinal e is largest in size along the lattice's [1 −1 0], at +0.06 C/m². Of that, 0.00 comes from the electrons with the atoms held, and +0.06 from the atoms' shifts, to which the vibration at 240 cm⁻¹ (40% F, 34% Co and 27% Rh, by kinetic energy) gives +0.08.", "A plate's most nearly longitudinal thickness vibration has a coupling k² of up to 0.1%, with the plate's normal along the lattice's [1 −1 0]. Along it, the static permittivity with the cell held is 5.4, and the stiffness against stretching is 103 GPa. A shear thickness vibration's k² is up to 0.6%, with the normal along (x, y, z) = (−0.92, 0.00, 0.40). Its motion is along (x, y, z) = (0.00, 1.00, 0.00), with an e of 0.07 C/m² in size and a stiffness at zero field of 16.5 GPa. The static permittivity along that normal is 5.4.", "In a film that its substrate holds in the plane, the transverse coefficient e₃₁,f, which is the charge on its faces for a stretch in the plane, is up to 0.12 C/m² in size, with the film's normal along the lattice's [1 −1 0]. With that normal, e₃₁,f is −0.12 C/m² for a stretch along (x, y, z) = (0.45, 0.78, −0.42), against −0.01 for one across that. Of the −0.12, +0.01 comes from the electrons with the atoms held, and −0.13 from the atoms' shifts, to which the vibration at 482 cm⁻¹ (71% F and 29% Rh, by kinetic energy) gives −0.18. The harvesting figure e₃₁,f²/ε is up to 0.32 GPa, with the normal along the lattice's [1 −1 0], where the film's relative permittivity is 5.4.", "In size, the largest longitudinal d is 2.0 pC/N, along the lattice's [1 −1 0]. The largest voltage coefficient g of a plate with electrodes on its faces, which is d over the free crystal's permittivity, both along its normal, is 40.5 mV m/N, along the lattice's [1 −1 0]. The largest shear coefficient of any cut is 4.6 pC/N in size, with the field along (x, y, z) = (−0.94, 0.00, 0.35), and the shear in a plane that contains the field. The crystal isn't polar, so an equal pressure on all sides gives no polarisation.", "No total e here reaches 0.1 C/m², and two programs' values can differ by 0.02 C/m², so e and the figures that follow from it are rough.", "For comparison, the crystal was relaxed again and calculated wholly in PBEsol, with a U of 3.32 eV on Co. Its volume there is 0.9% smaller. Its gap on the k-mesh is then 1.62 eV. That gives a largest longitudinal e of 0.05 C/m² and d of 1.6 pC/N. That relaxation, and any run in PBEsol with phonons or Berry phases, count in this record's times, but not in its values.", "The remaining notes are on the crystal's structure and ground state.", "The magnetic order is undecided, since the lowest states are too close to rank with confidence."]}, "run_times": {"this_property": ["r²SCAN+U finite-difference Γ-point phonons with their ground state (9 atoms, 150 k-points, spin-polarised): 1.7 min on 16 vCPUs (AMD EPYC).", "r²SCAN+U single point with Berry-phase polarisation, 6 runs (9 atoms, spin-polarised): from 12 s to 36 s (both of those: 5×5×5 k-mesh) on 4 vCPUs (AMD EPYC), summing to 2.4 min.", "r²SCAN+U single point with Berry-phase polarisation, 9 runs (9 atoms, 6×6×6 k-mesh, spin-polarised): 11 to 24 s each on 16 vCPUs (AMD EPYC), summing to 2.7 min.", "HSE06 single point (9 atoms, 4×4×4 k-mesh, spin-polarised): 51 s on 16 vCPUs (AMD EPYC).", "HSE06 DFPT permittivity and Born charges with their ground state (9 atoms, 4×4×4 k-mesh, further k-points of its own for the field's response, spin-polarised): 1.9 min on 32 vCPUs (AMD EPYC).", "PBEsol+U single point, 5 runs (9 atoms, spin-polarised): from 7 s (4×4×4 k-mesh, light settings) to 24 s (392 k-points) on 4 vCPUs (AMD EPYC), summing to 55 s.", "PBEsol+U search for the lowest filling of the orbitals, 2 runs (9 atoms, 3×3×3 k-mesh, spin-polarised, light settings): 5 to 17 s each on 4 vCPUs (AMD EPYC).", "PBEsol+U relaxation (9 atoms, 81 k-points, spin-polarised, 5 steps): 14 s on 4 vCPUs (AMD EPYC).", "PBEsol+U single point with band energies, 3 runs (9 atoms, 392 k-points, spin-polarised): from 20 s (bands at 26 k-points) to 28 s (bands at 67 k-points) on 4 vCPUs (AMD EPYC), summing to 70 s.", "PBEsol+U DFPT Γ-point phonons, permittivity and Born charges with their ground state (9 atoms, 150 k-points, 6×6×6 k-mesh for the field's response in a reduced basis, 800-point k-mesh for the sum of the electric susceptibility, spin-polarised): 5.6 min on 16 vCPUs (AMD EPYC).", "PBEsol+U single point with Berry-phase polarisation, 5 runs (9 atoms, 7×7×7 k-mesh, spin-polarised): 16 to 39 s each on 4 vCPUs (AMD EPYC), summing to 2.6 min.", "Together these used 4.4 vCPU-hours."]}}